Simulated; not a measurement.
{"series": "A molecule breaks one of a surface atom's bonds (the etchant: HBr; the proton's relay: none; the surface: Si(110), with one H on each top Si atom; the site: 1; the bond: to *SiH (a chain bond); the atom's bonds to the solid: 3)", "what_changes": "the atom's end groups", "about": "These values are gathered from the members' own records, and the series may have further members that aren't given here. A pair of members is compared in the methods that have both. The methods disagree on it if two put it in opposite orders, each by more than any stated margin, and it's otherwise too close to tell if one is within that margin. Signs are counted likewise. A percentage is null where the mean size is within the margin. Agreement between methods doesn't show that they're right.", "quantities": [{"quantity": "the adsorption energy, in eV", "methods_and_checks": [{"for": ["Br"], "about": "Plane-wave PAW DFT on slabs in VASP 6.6.1, with no zero-point terms. A learned potential proposed the structures, r²SCAN+rVV10 converged them, and any other method is a single point on those. Where 17 saddles from the same search were set against experiments, mostly for small molecules on silicon and metals, r²SCAN+rVV10's energy from the gas was off by 0.38 eV on average (70% of their mean size), and too low in 16. Against seven measured activation energies of eliminations from silanes, halodisilanes and germanes in the gas, r²SCAN+rVV10 with zero-point terms was off by 0.18 eV on average (8%), and missed our mark on the changes between like reactions (0.28 eV off, or about 100% of their mean size). On those molecules ωB97M-V (7%) and CCSD(T) (5%) met our marks. The highest step of one atom's removal didn't predict the measured activation energies of eight whole etches of Si and SiO₂, and missed our mark. Three of those, all by halogens or their atoms, had a stage for which no path to a stable product was found, and the other five were off by 0.8 eV on average (about 80%). These checks, and any counts of repeated searches, are from calculations in our DFT code, another code. The quickest 26 of 28 steps that were searched afresh in both codes had the same sort of outcome, though in one a search found only a part of the path. Their r²SCAN+rVV10 barriers and other energies differed by a mean 0.018 eV (under 2%), and by at most 0.05 eV but for two reaction energies (0.13 and 0.28 eV), whose searches probably found different products. The other 2 weren't compared. RPBE has no dispersion term, so can put a state that dispersion binds, as it does a large adsorbed molecule, far too high. The methods' agreement is therefore also counted without it."}, {"for": ["H"], "about": "Plane-wave PAW DFT on slabs in VASP 6.6.1, with no zero-point terms. A learned potential proposed the structures, r²SCAN+rVV10 converged them, and any other method is a single point on those. Where 17 saddles from the same search were set against experiments, mostly for small molecules on silicon and metals, r²SCAN+rVV10's energy from the gas was off by 0.38 eV on average (70% of their mean size), and too low in 16. Against seven measured activation energies of eliminations from silanes, halodisilanes and germanes in the gas, r²SCAN+rVV10 with zero-point terms was off by 0.18 eV on average (8%), and missed our mark on the changes between like reactions (0.28 eV off, or about 100% of their mean size). On those molecules ωB97M-V (7%) and CCSD(T) (5%) met our marks. The highest step of one atom's removal didn't predict the measured activation energies of eight whole etches of Si and SiO₂, and missed our mark. Three of those, all by halogens or their atoms, had a stage for which no path to a stable product was found, and the other five were off by 0.8 eV on average (about 80%). These checks, and any counts of repeated searches, are from calculations in our DFT code, another code. The quickest 26 of 28 steps that were searched afresh in both codes had the same sort of outcome, though in one a search found only a part of the path. Their r²SCAN+rVV10 barriers and other energies differed by a mean 0.018 eV (under 2%), and by at most 0.05 eV but for two reaction energies (0.13 and 0.28 eV), whose searches probably found different products. The other 2 weren't compared. RPBE has no dispersion term, so can put a state that dispersion binds, as it does a large adsorbed molecule, far too high. The methods' agreement is therefore also counted without it. A value “on a cluster” is a hybrid's on the slab, corrected to the named method on a cluster that is cut from it, and so isn't independent of that hybrid's."}], "members": [{"member": "Br", "r²SCAN+rVV10": -0.21, "HSE06-D3(BJ)": -0.26, "rev-vdW-DF2": -0.23, "RPBE": 0.02}, {"member": "H", "r²SCAN+rVV10": -0.15, "CCSD(T) on a cluster": -0.15, "HSE06-D3(BJ)": -0.2, "rev-vdW-DF2": -0.17, "RPBE": 0.05, "ωB97M-V on a cluster": -0.15}], "agreement": {"margin": 0.03, "all methods but RPBE and CCSD(T) on a cluster and ωB97M-V on a cluster": {"on_each_member's_sign": {"agree": 2, "disagree": 0}, "on_each_pair's_order": {"agree": 1, "disagree": 0}}, "all methods": {"on_each_member's_sign": {"agree": 0, "disagree": 1, "too_close_to_tell": 1}, "on_each_pair's_order": {"agree": 0, "disagree": 0, "too_close_to_tell": 1}}, "HSE06-D3(BJ) against r²SCAN+rVV10": {"on_each_member's_sign": {"agree": 2, "disagree": 0}, "on_each_pair's_order": {"agree": 1, "disagree": 0}, "mean_difference": -0.05, "mean_absolute_difference_as_percent_of_the_mean_size": 27.8, "mean_absolute_difference_in_changes_between_members_as_percent_of_their_mean_size": 0.0}, "rev-vdW-DF2 against r²SCAN+rVV10": {"on_each_member's_sign": {"agree": 2, "disagree": 0}, "on_each_pair's_order": {"agree": 1, "disagree": 0}, "mean_difference": -0.02, "mean_absolute_difference_as_percent_of_the_mean_size": 11.1, "mean_absolute_difference_in_changes_between_members_as_percent_of_their_mean_size": 0.0}, "RPBE against r²SCAN+rVV10": {"on_each_member's_sign": {"agree": 0, "disagree": 1, "too_close_to_tell": 1}, "on_each_pair's_order": {"agree": 0, "disagree": 0, "too_close_to_tell": 1}, "mean_difference": 0.215, "mean_absolute_difference_as_percent_of_the_mean_size": 119.4, "mean_absolute_difference_in_changes_between_members_as_percent_of_their_mean_size": 50.0}}}, {"quantity": "the reaction energy, in eV", "methods_and_checks": [{"for": ["Br"], "about": "Plane-wave PAW DFT on slabs in VASP 6.6.1, with no zero-point terms. A learned potential proposed the structures, r²SCAN+rVV10 converged them, and any other method is a single point on those. Where 17 saddles from the same search were set against experiments, mostly for small molecules on silicon and metals, r²SCAN+rVV10's energy from the gas was off by 0.38 eV on average (70% of their mean size), and too low in 16. Against seven measured activation energies of eliminations from silanes, halodisilanes and germanes in the gas, r²SCAN+rVV10 with zero-point terms was off by 0.18 eV on average (8%), and missed our mark on the changes between like reactions (0.28 eV off, or about 100% of their mean size). On those molecules ωB97M-V (7%) and CCSD(T) (5%) met our marks. The highest step of one atom's removal didn't predict the measured activation energies of eight whole etches of Si and SiO₂, and missed our mark. Three of those, all by halogens or their atoms, had a stage for which no path to a stable product was found, and the other five were off by 0.8 eV on average (about 80%). These checks, and any counts of repeated searches, are from calculations in our DFT code, another code. The quickest 26 of 28 steps that were searched afresh in both codes had the same sort of outcome, though in one a search found only a part of the path. Their r²SCAN+rVV10 barriers and other energies differed by a mean 0.018 eV (under 2%), and by at most 0.05 eV but for two reaction energies (0.13 and 0.28 eV), whose searches probably found different products. The other 2 weren't compared. RPBE has no dispersion term, so can put a state that dispersion binds, as it does a large adsorbed molecule, far too high. The methods' agreement is therefore also counted without it."}, {"for": ["H"], "about": "Plane-wave PAW DFT on slabs in VASP 6.6.1, with no zero-point terms. A learned potential proposed the structures, r²SCAN+rVV10 converged them, and any other method is a single point on those. Where 17 saddles from the same search were set against experiments, mostly for small molecules on silicon and metals, r²SCAN+rVV10's energy from the gas was off by 0.38 eV on average (70% of their mean size), and too low in 16. Against seven measured activation energies of eliminations from silanes, halodisilanes and germanes in the gas, r²SCAN+rVV10 with zero-point terms was off by 0.18 eV on average (8%), and missed our mark on the changes between like reactions (0.28 eV off, or about 100% of their mean size). On those molecules ωB97M-V (7%) and CCSD(T) (5%) met our marks. The highest step of one atom's removal didn't predict the measured activation energies of eight whole etches of Si and SiO₂, and missed our mark. Three of those, all by halogens or their atoms, had a stage for which no path to a stable product was found, and the other five were off by 0.8 eV on average (about 80%). These checks, and any counts of repeated searches, are from calculations in our DFT code, another code. The quickest 26 of 28 steps that were searched afresh in both codes had the same sort of outcome, though in one a search found only a part of the path. Their r²SCAN+rVV10 barriers and other energies differed by a mean 0.018 eV (under 2%), and by at most 0.05 eV but for two reaction energies (0.13 and 0.28 eV), whose searches probably found different products. The other 2 weren't compared. RPBE has no dispersion term, so can put a state that dispersion binds, as it does a large adsorbed molecule, far too high. The methods' agreement is therefore also counted without it. A value “on a cluster” is a hybrid's on the slab, corrected to the named method on a cluster that is cut from it, and so isn't independent of that hybrid's."}], "members": [{"member": "Br", "r²SCAN+rVV10": 1.13, "HSE06-D3(BJ)": 1.03, "rev-vdW-DF2": 1.03, "RPBE": 1.72}, {"member": "H", "r²SCAN+rVV10": 0.1, "CCSD(T) on a cluster": 0.06, "HSE06-D3(BJ)": 0.01, "rev-vdW-DF2": 0.09, "RPBE": 0.7, "ωB97M-V on a cluster": -0.05}], "agreement": {"margin": 0.03, "all methods but RPBE and CCSD(T) on a cluster and ωB97M-V on a cluster": {"on_each_member's_sign": {"agree": 1, "disagree": 0, "too_close_to_tell": 1}, "on_each_pair's_order": {"agree": 1, "disagree": 0}}, "all methods": {"on_each_member's_sign": {"agree": 1, "disagree": 1}, "on_each_pair's_order": {"agree": 1, "disagree": 0}}, "HSE06-D3(BJ) against r²SCAN+rVV10": {"on_each_member's_sign": {"agree": 1, "disagree": 0, "too_close_to_tell": 1}, "on_each_pair's_order": {"agree": 1, "disagree": 0}, "mean_difference": -0.095, "mean_absolute_difference_as_percent_of_the_mean_size": 15.4, "mean_absolute_difference_in_changes_between_members_as_percent_of_their_mean_size": 1.0}, "rev-vdW-DF2 against r²SCAN+rVV10": {"on_each_member's_sign": {"agree": 2, "disagree": 0}, "on_each_pair's_order": {"agree": 1, "disagree": 0}, "mean_difference": -0.055, "mean_absolute_difference_as_percent_of_the_mean_size": 8.9, "mean_absolute_difference_in_changes_between_members_as_percent_of_their_mean_size": 8.7}, "RPBE against r²SCAN+rVV10": {"on_each_member's_sign": {"agree": 2, "disagree": 0}, "on_each_pair's_order": {"agree": 1, "disagree": 0}, "mean_difference": 0.595, "mean_absolute_difference_as_percent_of_the_mean_size": 96.7, "mean_absolute_difference_in_changes_between_members_as_percent_of_their_mean_size": 1.0}}}]}